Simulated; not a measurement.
{"title": "an adsorbed W atom taking Br from the terrace, and leaving as WBr, on W(110) with 1 Br on the cell's terrace", "sort": "a metal adatom's uptake of a ligand, and its desorption", "process": "chemical etching, by neutral molecules or atoms in a vacuum, with no ions, light or solvent", "equation": "*W + *Br → WBr(g)", "notation": "A star marks an atom or group that is bound to the metal, and (g) one molecule in the gas. The adatom is written with every ligand that touches it, whether or not that also touches the terrace.", "surface": "W(110), with one W adatom as *W, and 1 further Br on the terrace in each cell (0.9 per nm²). A learned potential relaxed 240 arrangements, and DFT 3 of the lowest that have just those ligands on the adatom, a further Br near it and a whole terrace. The lowest that kept those ligands and the terrace in DFT is used, and another form may be lower.", "series": [{"series": "A metal's adatom takes a ligand from the terrace and desorbs (the element that it takes: Br; the atoms of that element that it already has: 0; its other ligands, which are O atoms: 0; the atoms of that element on the cell's terrace: 1)", "what_changes": "the metal and its face", "here": "W on W(110)"}, {"series": "A metal's adatom takes a ligand from the terrace and desorbs (the metal and its face: W on W(110); the atoms of that element that it already has: 0; its other ligands, which are O atoms: 0; the atoms of that element on the cell's terrace: 1)", "what_changes": "the element that it takes", "here": "Br"}, {"series": "A metal's adatom takes a ligand from the terrace and desorbs (the metal and its face: W on W(110); the element that it takes: Br; its other ligands, which are O atoms: 0; the atoms of that element on the cell's terrace: 1)", "what_changes": "the atoms of that element that it already has", "here": 0}], "method": {"slab": "The slab was cut from the bulk crystal, with 4 atomic layers. The lowest 2 are held at the bulk's places. For this record DFT relaxed all but the 32 held atoms of the slab's 66 (W₆₅Br), in a periodic cell of 10.95 by 10.95 Å at 109° (1.13 nm²) that is 22.5 Å high.", "dft": "Plane-wave PAW DFT, with a cutoff of 510 eV (around which the plane waves fade out), a 3×3 mesh of k-points centred on Γ, Gaussian smearing of 0.2 eV and a dipole correction. Each gas is one molecule in a box, at the same cutoff. Structures were converged on r²SCAN+rVV10's own forces, to 0.03 eV/Å unless a doubt says otherwise, by our optimiser, in which a learned potential only chooses the next point. Each energy is then a single point with a search for lower electronic states, magnetic ones included. The values in rev-vdW-DF2 and RPBE are such single points on r²SCAN+rVV10's structures, and not those methods' own minima or saddles. RPBE has no dispersion term, so can put a state that dispersion binds, as it does a large adsorbed molecule, far too high.", "search": "Paths were searched with the potential PET-MAD (PET-MAD-S 1.6, learned from r²SCAN without spin), with D3(BJ) added. From 2 choices of reacting atoms it relaxed 95 poses with the bonds half made, tried to climb from 2 of them to saddles, and drove the bonds from 10 other starts, and found 12 paths, repeats included. The choices were of these sorts: with Br pulled along the terrace; with Br pulled off the terrace. 6 of the lowest paths were then tried in DFT. The record gives the lowest, preferring those without side reactions. Each saddle has a negative curvature in DFT, and was followed down on both sides. A lower path, or another reaction altogether, may exist. Beside those counts, a second search from 22 new starts, with another learned potential, offered DFT two further paths. The path leaves out a move of over 1 Å on the terrace. So a learned potential tried 127 hops, turns and uptakes, in search of a whole route, with any minima that the terrace's symmetry or an exchange of like atoms relates taken as one. DFT sized 1 route, by a few steps of relaxation at new minima, and across the proposed modes of new saddles.", "zero_point_terms": "They are harmonic, from the vibrations of 9 atoms at and around the reacting bonds, with all the others held.", "warnings": "The optimiser's points go through the program's interface for dynamics, which can warn of a trajectory's energy whenever the search jumps to an unrelated structure. A real change of electronic state at a given structure shows against its single point, and is then listed as a doubt."}, "known_errors": ["This sort of step hasn't been checked against measurements. In a related check of 14 measured bonds of H, O, Cl and I atoms to metals, r²SCAN+rVV10 overbound by a mean 12% (28% in the four with a halogen), where RPBE erred by 5%.", "In 25 such steps whose site and path were searched again, from other seeds and harder, the barrier moved by a mean 0.09 eV (16%). It fell by 0.1 to 0.2 eV in four, and rose by 0.1 to 0.5 eV in six. ", "Energies are electronic ones, extrapolated to no smearing, with no zero-point, thermal or entropy terms and no spin–orbit coupling. They hold for this slab and coverage, and the slab's size wasn't varied for this case.", "The adatom stands for one that a step edge, an ion or earlier etching has supplied, and the cost of making it isn't included. Real metals often etch through a thicker reacted layer, or as dimers and trimers, which weren't calculated."], "doubts": ["The leaving molecule has an open shell, for which semilocal DFT without spin–orbit coupling is less sure. That bears only on the energies to the gas."], "reacting_bonds": {"mechanism_searched": "The adatom binds one more Br, which may also stay bound to the terrace. The path ends at the adsorbed WBr, if that has a minimum, and the desorption is then given only as an energy.", "bonds_to_form": ["W65–Br66"], "bonds_free_to_break_or_stay": ["W50–Br66", "W54–Br66", "W55–Br66"]}, "outcome": "One saddle was found on the path. The step's largest rise is from the surface before the step to the products apart. The barrier counts from before a move of 3.4 Å to the path's start, whose own saddle wasn't located. At the path's end the new ligand is on 1 terrace atom.", "values": [{"quantity": "barrier", "definition": "The energy of the saddle less that of the surface before the step. The path itself starts 0.18 eV above the latter, and no saddle between those two was converged.", "eV": {"r²SCAN+rVV10": 0.48, "rev-vdW-DF2": 0.44, "RPBE": 0.39}, "agreement": "The slab's 2 methods with dispersion span 0.04 eV, or 8% of r²SCAN+rVV10's value.", "zero_point_term_to_add_eV": {"r²SCAN+rVV10": -0.01}}, {"quantity": "reverse barrier", "definition": "The energy of the saddle less that of the path's end.", "eV": {"r²SCAN+rVV10": 0.12, "rev-vdW-DF2": 0.11, "RPBE": 0.18}, "agreement": "The slab's 2 methods with dispersion span 0.01 eV, or 8% of r²SCAN+rVV10's value.", "zero_point_term_to_add_eV": {"r²SCAN+rVV10": -0.01}}, {"quantity": "largest rise", "definition": "Each method's own largest rise from one state to a later one, between the reactants and the products, among the states that it calculated. In r²SCAN+rVV10 it's from the surface before the step to the products apart.", "eV": {"r²SCAN+rVV10": 7.32, "rev-vdW-DF2": 7.56, "RPBE": 6.17}, "agreement": "The slab's 2 methods with dispersion span 0.24 eV, or 3% of r²SCAN+rVV10's value.", "zero_point_term_to_add_eV": {"r²SCAN+rVV10": -0.04}}, {"quantity": "reaction energy", "definition": "The energy of the products apart less that of the surface before the step. It's negative where the step releases energy. The surface after was relaxed from this path's end, and may not be in its lowest form.", "eV": {"r²SCAN+rVV10": 7.32, "rev-vdW-DF2": 7.56, "RPBE": 6.17}, "agreement": "The slab's 2 methods with dispersion agree on the sign, and span 0.24 eV, or 3% of r²SCAN+rVV10's value. RPBE, without dispersion, has the same sign as r²SCAN+rVV10.", "zero_point_term_to_add_eV": {"r²SCAN+rVV10": -0.04}}, {"quantity": "reaction energy before anything leaves", "definition": "The energy of the path's end less that of the surface before the step. The path's end may not be the adsorbed product's lowest form.", "eV": {"r²SCAN+rVV10": 0.36, "rev-vdW-DF2": 0.33, "RPBE": 0.2}, "agreement": "The slab's 2 methods with dispersion agree on the sign, and span 0.03 eV, or 8% of r²SCAN+rVV10's value. RPBE, without dispersion, has the same sign as r²SCAN+rVV10.", "zero_point_term_to_add_eV": {"r²SCAN+rVV10": -0.01}}, {"quantity": "desorption energy of what leaves", "definition": "The energy of the products apart less that of the path's end. It includes the surface's relaxation afterwards, and no barrier to it was searched for. The path's end may not be the adsorbed product's lowest form.", "eV": {"r²SCAN+rVV10": 6.96, "rev-vdW-DF2": 7.23, "RPBE": 5.97}, "agreement": "The slab's 2 methods with dispersion agree on the sign, and span 0.27 eV, or 4% of r²SCAN+rVV10's value. RPBE, without dispersion, has the same sign as r²SCAN+rVV10.", "zero_point_term_to_add_eV": {"r²SCAN+rVV10": -0.03}}, {"quantity": "reaction energy to the lowest adsorbed product found", "definition": "The energy of the lowest adsorbed product of a separate search, to which no path was calculated, less that of the surface before the step. In it the adatom is on 4 terrace atoms, and has Br at 2.42 Å (clear of the terrace).", "eV": {"r²SCAN+rVV10": 0.19, "rev-vdW-DF2": 0.2, "RPBE": -0.16}, "agreement": "The slab's 2 methods with dispersion agree on the sign, and span 0.01 eV, or 5% of r²SCAN+rVV10's value. RPBE, without dispersion, has the opposite sign to r²SCAN+rVV10."}, {"quantity": "desorption energy from the lowest adsorbed product found", "definition": "The energy of the products apart less that of this adsorbed product. No barrier to it was searched for.", "eV": {"r²SCAN+rVV10": 7.14, "rev-vdW-DF2": 7.36, "RPBE": 6.33}, "agreement": "The slab's 2 methods with dispersion agree on the sign, and span 0.22 eV, or 3% of r²SCAN+rVV10's value. RPBE, without dispersion, has the same sign as r²SCAN+rVV10."}], "rate_constants": {"about": "log₁₀ of rates in s⁻¹ over one saddle at one site, by harmonic transition-state theory. Each takes its method's energies, and r²SCAN+rVV10's quantum vibrations of the atoms that the zero-point terms cover, with those under 50 cm⁻¹ raised to that. The spread is that of the methods with dispersion. It isn't the whole error, since tunnelling, other paths, anharmonic motion and the other atoms' entropy are left out. None is given where a barrier is too low for the theory, or from a molecule that the method binds by under 3kT. They haven't been checked against measurements, and aren't rates of growth or etching.", "tables": [{"of": "From the surface before the step over the saddle. The products lie above this saddle, so the whole step can be far slower.", "rates": [{"celsius": 25, "log10_per_second": {"r²SCAN+rVV10": 4.6, "rev-vdW-DF2": 5.3, "RPBE": 6.2}, "spread_in_decades": 0.7}, {"celsius": 250, "log10_per_second": {"r²SCAN+rVV10": 8.1, "rev-vdW-DF2": 8.5, "RPBE": 9.0}, "spread_in_decades": 0.4}, {"celsius": 600, "log10_per_second": {"r²SCAN+rVV10": 9.9, "rev-vdW-DF2": 10.2, "RPBE": 10.5}, "spread_in_decades": 0.3}]}, {"of": "Backwards from the path's end over the saddle.", "rates": [{"celsius": 25, "log10_per_second": {"r²SCAN+rVV10": 10.3, "rev-vdW-DF2": 10.5, "RPBE": 9.3}, "spread_in_decades": 0.2}, {"celsius": 250, "log10_per_second": {"r²SCAN+rVV10": 11.2, "rev-vdW-DF2": 11.3, "RPBE": 10.6}, "spread_in_decades": 0.1}, {"celsius": 600, "log10_per_second": {"r²SCAN+rVV10": 11.7, "rev-vdW-DF2": 11.7, "RPBE": 11.3}, "spread_in_decades": 0.0}]}]}, "states": {"about": "All of these are r²SCAN+rVV10's, unless a key names another method. An atom's number is its place in the cell, and a bonded neighbour is any atom within about 1.3 times the sum of the covalent radii, which at a saddle can be a mere contact. Energies count from the surface before the step, with any arriving gas far away. An imaginary wavenumber is from DFT's curvature along a direction that the optimiser's model gave, so its size is a lower limit. Atoms' moments are Hirshfeld's. Where a molecule has no bound empty level, its LUMO is a state of its box. A d band's centre is taken from 10 eV below the Fermi level to 5 eV above. The dipole is the whole cell's, and is positive where its positive end is on top.", "in_order": [{"state": "the surface before the step", "is": "a minimum", "energy_eV": 0.0, "lengths_Å": {"W65–Br66": 5.01, "W50–Br66": 2.71, "W54–Br66": 2.65, "W55–Br66": 2.7}, "bonded_neighbours_Å": {"W50": "10 W at 2.67 to 3.19, Br66 2.71", "W54": "Br66 2.65, 10 W at 2.67 to 3.17", "W55": "10 W at 2.70 to 3.19, Br66 2.70", "W65": "W64 2.44, W49 2.45, W52 2.76, W61 2.80", "Br66": "W54 2.65, W55 2.70, W50 2.71"}, "bader_charges_e": {"W50": 0.07, "W54": 0.11, "W55": 0.07, "W65": -0.22, "Br66": -0.55}, "work_function_eV": 4.29, "d_band_centres_from_the_fermi_level_eV": {"W50": -0.32, "W54": -0.3, "W55": -0.31, "W65": 0.1}, "dipole_e_Å": 0.48}, {"state": "the path's start", "is": "a minimum", "energy_eV": 0.18, "lengths_Å": {"W65–Br66": 3.64, "W50–Br66": 2.74, "W54–Br66": 4.85, "W55–Br66": 5.2}, "other_bonds_since_the_reactants": "W61–Br66 and W62–Br66 formed"}, {"state": "the saddle", "is": "a saddle", "energy_eV": 0.48, "lengths_Å": {"W65–Br66": 2.9, "W50–Br66": 3.69, "W54–Br66": 5.69, "W55–Br66": 6.26}, "angles_deg": {"W50–Br66–W65": 77, "W54–Br66–W65": 63, "W55–Br66–W65": 89}, "imaginary_wavenumber_per_cm": 60, "bonded_neighbours_Å": {"W50": "10 W at 2.63 to 3.22", "W54": "10 W at 2.65 to 3.17", "W55": "10 W at 2.67 to 3.14", "W65": "W49 2.44, W64 2.46, W61 2.62, W52 3.00, Br66 2.90", "Br66": "W61 2.66, W65 2.90, W62 3.05"}, "bader_charges_e": {"W50": -0.04, "W54": -0.06, "W55": -0.05, "W65": -0.03, "Br66": -0.56}, "work_function_eV": 4.55, "dipole_e_Å": 0.33, "other_bonds_since_the_reactants": "W61–Br66 and W62–Br66 formed"}, {"state": "the path's end", "is": "a minimum", "energy_eV": 0.36, "lengths_Å": {"W65–Br66": 2.59, "W50–Br66": 4.32, "W54–Br66": 6.11, "W55–Br66": 6.95}, "bonded_neighbours_Å": {"W50": "10 W at 2.66 to 3.19", "W54": "10 W at 2.66 to 3.17", "W55": "10 W at 2.68 to 3.14", "W65": "W64 2.46, W49 2.46, W61 2.69, W52 2.93, Br66 2.59", "Br66": "W65 2.59, W61 2.73"}, "bader_charges_e": {"W50": -0.06, "W54": -0.06, "W55": -0.06, "W65": 0.1, "Br66": -0.55}, "work_function_eV": 4.68, "dipole_e_Å": 0.24, "other_bonds_since_the_reactants": "W61–Br66 formed"}, {"state": "the surface after the step", "is": "a minimum", "bonded_neighbours_Å": {"W50": "10 W at 2.68 to 3.16", "W54": "10 W at 2.68 to 3.16", "W55": "10 W at 2.68 to 3.16"}, "bader_charges_e": {"W50": -0.06, "W54": -0.06, "W55": -0.06}, "work_function_eV": 4.99, "dipole_e_Å": 0.06}, {"state": "the leaving gas", "is": "a molecule of WBr", "lengths_Å": {"W65–Br66": 2.41}, "bonded_neighbours_Å": {"W65": "Br66 2.41", "Br66": "W65 2.41"}, "bader_charges_e": {"W65": 0.53, "Br66": -0.53}, "moments_muB": {"molecule": 5.0, "W65": 4.84, "Br66": 0.16}, "homo_lumo_gap_eV": {"r²SCAN+rVV10": 1.67}}]}, "structures": {"about": "Positions in Å of the reacting groups and the atoms that hold them, with the vacuum along +z. The minima and saddles are r²SCAN+rVV10's. The slab is periodic in its plane, so two bonded atoms may be printed a cell apart.", "the path's start": "W49 3.70 5.17 12.63; W50 2.76 7.75 12.69; W52 4.54 2.59 12.76; W54 5.47 7.73 12.61; W55 4.56 10.33 12.64; W61 0.96 5.11 12.79; W62 -0.05 7.77 12.68; W64 1.81 2.56 12.64; W65 2.86 3.78 14.47; Br66 1.21 7.01 14.83", "the saddle": "W49 3.68 5.19 12.63; W50 2.75 7.78 12.62; W52 4.53 2.61 12.75; W54 5.48 7.74 12.61; W55 4.56 10.33 12.65; W61 0.91 5.15 12.75; W62 -0.01 7.74 12.70; W64 1.82 2.57 12.66; W65 2.55 4.06 14.48; Br66 0.68 6.15 15.20", "the path's end": "W49 3.67 5.18 12.64; W50 2.73 7.77 12.63; W52 4.55 2.59 12.74; W54 5.48 7.74 12.61; W55 4.56 10.33 12.65; W61 0.92 5.16 12.82; W62 0.00 7.76 12.64; W64 1.81 2.56 12.64; W65 2.63 3.95 14.50; Br66 0.69 5.31 15.53"}, "run_times": ["search for an adatom's site with the learned potential PET-MAD and D3(BJ), 2 runs (66 atoms): 137 to 205 s each on 16 vCPUs (Intel Xeon).", "r²SCAN+rVV10 relaxation, with the learned potential PET-MAD choosing the steps, 8 runs (64 to 66 atoms): 107 to 472 s each on 16 vCPUs (AMD EPYC, Intel Xeon).", "r²SCAN+rVV10 single point, with a search for lower electronic states, 11 runs (64 to 66 atoms): 382 to 1,085 s each on 16 vCPUs (AMD EPYC, Intel Xeon).", "r²SCAN+rVV10 relaxations of a molecule in the DFT code, from several shapes and spins (2 atoms): 411 s on 8 vCPUs (AMD EPYC).", "search for the step's paths with the learned potential PET-MAD and D3(BJ) (66 atoms): 459 s on 16 vCPUs (AMD EPYC).", "starts for a second search with the learned potential PET-MAD and D3(BJ) (66 atoms): 194 s on 8 vCPUs (AMD EPYC).", "searches for saddles and their ends with a learned potential, and not DFT, 6 runs (66 atoms): 13 to 49 s each on one shared H100.", "single points on a second search's paths with the learned potential PET-MAD and D3(BJ) (66 atoms): 25 s on 4 vCPUs (Intel Xeon).", "r²SCAN+rVV10 search for saddles and their ends in the DFT code, with the learned potential PET-MAD choosing the steps (66 atoms): 6,942 s on 16 vCPUs (AMD EPYC).", "r²SCAN+rVV10 relaxation of a molecule in the DFT code, with the learned potential PET-MAD choosing the steps, 2 runs (2 atoms): 25 to 27 s each on 8 vCPUs (AMD EPYC).", "r²SCAN+rVV10 single point of a molecule in the DFT code, with a search for lower electronic states, 2 runs (2 atoms): 15 to 26 s each on 8 vCPUs (AMD EPYC).", "rev-vdW-DF2 single point of a molecule in the DFT code, with a search for lower electronic states (2 atoms): 14 s on 8 vCPUs (AMD EPYC).", "RPBE single point of a molecule in the DFT code, with a search for lower electronic states (2 atoms): 12 s on 8 vCPUs (AMD EPYC).", "rev-vdW-DF2 single point, with a search for lower electronic states, 2 runs (66 atoms): 225 to 288 s each on 16 vCPUs (AMD EPYC).", "RPBE single point, with a search for lower electronic states, 2 runs (66 atoms): 202 to 435 s each on 16 vCPUs (AMD EPYC).", "rev-vdW-DF2 single points on 3 structures in the DFT code, with a search for lower electronic states (66 atoms): 668 s on 16 vCPUs (AMD EPYC).", "RPBE single points on 3 structures in the DFT code, with a search for lower electronic states (66 atoms): 640 s on 16 vCPUs (AMD EPYC).", "r²SCAN+rVV10 force constants by finite differences in the DFT code, 4 runs (64 to 66 atoms): 792 to 992 s each on 16 vCPUs (AMD EPYC).", "r²SCAN+rVV10 force constants by finite differences in the DFT code (2 atoms): 69 s on 8 vCPUs (AMD EPYC).", "relaxations with a learned potential, and not DFT (66 atoms): 1 s on one shared H100.", "r²SCAN+rVV10 rough relaxation of a proposed saddle across its mode in the DFT code, with the learned potential PET-MAD choosing the steps, 3 runs (66 atoms): 68 to 107 s each on 16 vCPUs (AMD EPYC, Intel Xeon).", "r²SCAN+rVV10 rough relaxation of a proposed minimum in the DFT code, with the learned potential PET-MAD choosing the steps, 2 runs (66 atoms): 107 to 139 s each on 16 vCPUs (AMD EPYC 9755, Intel Xeon 6975P-C)."]}